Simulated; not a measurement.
{"material": "amorphous SiO₂/largely crystalline HfO₂ with an oxide layer of Po, at 10.9×10¹⁴ cations/cm²", "family": "thinner and thicker dipole layers between amorphous silica and largely crystalline hafnia", "design": {"dopant": "Po", "codopant": null, "share": 50, "cations": 12}, "added_cations_1e14_per_cm2": {"Po": 10.88}, "method": "Learned potentials made this structure. NEP89 quenched the two films, and PET-MAD relaxed them, and then, with every mass set to 25 u, melted the middle of the stack at 5000 K, held it at 3200 K for 4.5 ps, cooled it to 1400 K in 9 ps and then to 100 K, and relaxed it. r²SCAN at 500 eV (PAW, Γ point, dipole correction) then relaxed it for up to 12 steps, towards 0.12 eV/Å. Atoms tagged 0 stayed where the potentials put them, and those tagged 2 moved as one body. The undoped stacks' and crystalline oxides' values were calculated beforehand in the DFT code, with the same PAW files. A threshold shift is the vacuum step of a blank, which is the same stack with a layer of HfO₂, less this stack's. The blank's layer has as many cations as this one. What HSE06 adds to the blank is taken from a blank with eight. No cell was tested for whether bonds still join the silica to the hafnia.", "check_against_measurements": "At this dose the method failed its check. With La, Al and Y, mean shifts from the blank were 0.37 V off, where predicting no shift gives 0.29, though the three came out in the measured order. From the stack with no layer, which wasn't the check's zero, they were 0.20 V off. The measured values were interpolated or scaled from other doses, and the other elements and quantities are unchecked at this one. No measured shift was compared for Po.", "limits": "There is no silicon channel, gate metal or fixed charge, and the layer was put at the interface by hand. The potentials have no explicit long-range electrostatics. PET-MAD's energies favour large dipoles more than r²SCAN's do, so it probably exaggerates differences between layers. The slab's free faces can set its gap. The melt's height is fixed by an assumed volume for each oxide, which the added thickness mostly repeats.", "note": "This is one small glass. Its step scatters from glass to glass by 0.6 to 1.2 V, depending on the layer, so only the mean of many is a prediction. A state's shares are as the DFT code divides it among the atoms, and another division would give other shares.", "zero_of_the_shifts": "The blank only adds HfO₂ to HfO₂, which should shift nothing, yet its vacuum step lies 0.41 ± 0.05 V from that of the stack with no layer, for an unknown cause. So the zero of these shifts is unsure by about that much, and those from the blank were mostly more negative than the measured ones.", "threshold_shift_of_all_cells_V": {"mean": -0.994, "standard_error": 0.062, "cells": 125, "mean_from_the_stack_with_no_layer": -0.578}, "r2SCAN": {"vacuum_step_hafnia_less_silica_eV": 0.242, "slab_gap_eV": 1.927, "highest_filled_state_shares": {"O": 0.47, "Si": 0.01, "Hf": 0.01, "Po": 0.51}, "lowest_empty_state_shares": {"O": 0.46, "Si": 0.01, "Hf": 0.02, "Po": 0.52}, "threshold_shift_V": -2.119, "largest_force_left_eV_per_angstrom": 0.756, "dopants": {"Po": {"effective_coordination_number": 3.83, "oxygen_bond_angstrom": 2.119, "share_of_its_oxygens_on_Si": 0.14, "share_of_its_oxygens_on_Hf": 0.6}}, "Si_O_Si_bridges": 45, "oxygens_on_one_Si": 6, "O_O_bonds": 1}, "structure_from_the_learned_potentials": {"cell_angstrom": [10.5, 10.5, 31.0], "elements": "O O O O O O Si O O O O Si O Si O O O O O O Si Si O O O Si O O Si Si O O Si O O O Si Si O O O Si O Si O Si O O O O O Si Si Si O O Si Si O Si O Si O Si O O O Si O O O Si O O O Hf O O O Hf Hf Hf O O O Hf Hf O O O O O O O O O O O Hf O O Hf O Hf O Hf O O Hf Hf O O Hf O O Hf Hf Hf O O O O O Hf Hf Hf O O O O O O Hf O O O Hf Hf O O Hf Hf O O O Po Po O Po O Po O Po Po O Po O Po O O Po O O Po O O O O O O O O Po O O Po O O O O", "tags": "100011010110110101000100011010111101001101001011100110001101101100100010121122221211212212122221111112212112212121122112222121111212211211122212111111111111111111111111111111111111", "positions_angstrom": [[9.183, 1.463, 11.86], [0.661, 9.747, 8.11], [6.392, 0.08, 5.845], [7.056, 6.276, 7.735], [1.482, 7.618, 12.606], [6.596, 4.453, 9.627], [3.548, 4.322, 8.357], [0.134, 5.329, 12.326], [1.014, 5.761, 5.487], [2.174, 8.812, 10.288], [0.316, 10.428, 18.798], [2.032, 4.522, 5.786], [3.797, 7.052, 11.525], [6.701, 9.444, 9.901], [0.21, 8.219, 5.992], [8.731, 2.309, 9.446], [8.786, 9.761, 6.835], [3.684, 5.472, 9.458], [6.623, 9.384, 8.26], [3.448, 2.837, 9.004], [7.683, 5.137, 8.666], [2.707, 8.276, 11.717], [4.848, 4.446, 7.388], [6.923, 8.059, 5.91], [3.56, 4.6, 5.134], [10.321, 5.947, 9.388], [3.613, 0.397, 14.706], [0.083, 6.417, 7.899], [1.63, 10.062, 9.407], [8.781, 2.547, 7.86], [7.75, 0.118, 10.174], [2.562, 4.711, 11.687], [0.129, 6.955, 12.009], [8.132, 2.45, 14.949], [0.452, 0.403, 5.732], [0.704, 0.498, 13.178], [10.4, 6.648, 6.289], [6.131, 1.59, 6.413], [0.623, 4.582, 9.835], [7.205, 8.233, 10.9], [1.228, 3.154, 5.337], [1.009, 4.305, 11.386], [7.602, 1.926, 6.972], [0.953, 1.858, 6.298], [9.311, 7.682, 12.506], [5.069, 4.354, 5.781], [8.749, 5.788, 9.685], [5.657, 10.32, 11.812], [6.739, 2.425, 11.208], [2.431, 1.623, 6.908], [10.278, 2.245, 7.352], [0.33, 1.236, 11.83], [8.05, 1.576, 10.705], [3.51, 1.493, 8.1], [5.62, 2.829, 5.461], [5.017, 1.381, 7.566], [7.737, 8.13, 12.471], [6.536, 4.044, 11.186], [8.871, 6.285, 5.802], [3.829, 5.516, 11.045], [0.829, 0.568, 10.419], [7.275, 6.494, 6.144], [7.657, 4.616, 12.203], [7.413, 5.387, 13.632], [2.263, 4.556, 7.398], [8.531, 4.134, 7.728], [4.089, 4.858, 16.145], [10.399, 9.663, 6.665], [6.222, 5.468, 5.389], [3.064, 0.186, 8.909], [0.284, 7.097, 10.408], [7.186, 9.444, 6.724], [5.918, 1.18, 13.966], [3.94, 10.211, 25.853], [8.603, 0.669, 20.353], [0.038, 10.316, 20.739], [9.177, 2.564, 23.852], [7.437, 7.771, 25.808], [7.442, 10.214, 25.856], [5.688, 3.812, 25.436], [3.935, 1.455, 18.128], [7.439, 1.153, 24.331], [10.384, 0.905, 16.01], [7.338, 6.69, 22.188], [3.938, 2.518, 25.803], [2.37, 7.671, 21.703], [3.943, 6.398, 24.33], [9.19, 0.034, 24.042], [8.734, 5.34, 14.619], [3.937, 4.961, 25.861], [6.219, 6.632, 19.605], [2.183, 2.558, 23.851], [0.443, 4.958, 25.866], [9.185, 7.812, 23.85], [5.692, 0.035, 24.039], [1.678, 4.304, 19.594], [0.16, 1.462, 21.973], [2.602, 1.513, 19.828], [3.884, 10.238, 20.781], [2.306, 0.47, 17.041], [4.016, 9.965, 18.699], [5.692, 9.063, 25.428], [5.685, 2.561, 23.848], [9.532, 4.506, 18.917], [7.438, 4.963, 25.865], [8.985, 2.543, 21.433], [7.401, 1.553, 22.282], [0.433, 2.516, 25.806], [9.187, 3.813, 25.44], [5.52, 7.681, 21.69], [5.691, 5.282, 24.046], [3.909, 1.364, 22.172], [7.44, 6.401, 24.336], [4.352, 3.813, 20.846], [9.457, 4.497, 21.054], [2.193, 9.06, 25.428], [0.443, 6.395, 24.333], [5.668, 2.385, 21.728], [9.961, 2.554, 19.355], [2.199, 7.807, 23.844], [7.432, 2.52, 25.809], [3.947, 7.769, 25.801], [9.191, 5.286, 24.053], [5.749, 4.49, 19.291], [3.939, 1.149, 24.328], [0.591, 1.615, 17.753], [0.654, 6.518, 22.27], [7.592, 9.406, 13.419], [1.907, 9.621, 21.123], [0.448, 7.766, 25.8], [6.142, 9.433, 20.721], [2.191, 5.28, 24.043], [9.19, 9.064, 25.433], [3.957, 6.433, 22.197], [4.093, 9.04, 22.354], [0.441, 10.207, 25.859], [9.273, 6.707, 21.611], [3.949, 7.972, 18.189], [9.044, 6.506, 19.577], [2.188, 0.032, 24.04], [0.438, 1.148, 24.333], [2.189, 3.812, 25.436], [3.937, 8.021, 20.2], [5.692, 7.81, 23.844], [2.382, 2.769, 17.463], [0.294, 7.779, 18.506], [10.026, 3.728, 14.974], [10.09, 3.452, 16.995], [2.385, 3.113, 21.132], [9.767, 8.579, 21.103], [5.924, 2.788, 15.368], [6.974, 6.899, 13.25], [7.08, 10.468, 19.233], [3.422, 4.916, 14.276], [5.078, 4.646, 11.628], [4.093, 0.876, 12.766], [4.101, 5.816, 18.531], [8.92, 0.439, 14.526], [6.954, 3.503, 20.633], [7.798, 10.189, 16.073], [2.155, 9.663, 15.525], [5.856, 8.325, 17.353], [5.274, 1.266, 20.007], [5.802, 9.681, 15.49], [2.031, 7.986, 17.345], [1.536, 4.647, 15.067], [3.87, 8.67, 16.034], [4.073, 2.989, 14.134], [0.895, 2.784, 11.837], [3.285, 9.41, 12.678], [6.148, 4.704, 14.374], [7.595, 4.658, 18.296], [2.434, 4.867, 17.64], [0.064, 5.867, 17.707], [5.198, 9.904, 10.46], [7.476, 7.06, 18.077], [1.546, 7.089, 19.855], [8.247, 8.825, 18.761], [5.358, 0.802, 16.702], [5.067, 3.138, 18.049]]}, "structure_after_r2SCAN": {"cell_angstrom": [10.5, 10.5, 31.0], "elements": "O O O O O O Si O O O O Si O Si O O O O O O Si Si O O O Si O O Si Si O O Si O O O Si Si O O O Si O Si O Si O O O O O Si Si Si O O Si Si O Si O Si O Si O O O Si O O O Si O O O Hf O O O Hf Hf Hf O O O Hf Hf O O O O O O O O O O O Hf O O Hf O Hf O Hf O O Hf Hf O O Hf O O Hf Hf Hf O O O O O Hf Hf Hf O O O O O O Hf O O O Hf Hf O O Hf Hf O O O Po Po O Po O Po O Po Po O Po O Po O O Po O O Po O O O O O O O O Po O O Po O O O O", "tags": "100011010110110101000100011010111101001101001011100110001101101100100010121122221211212212122221111112212112212121122112222121111212211211122212111111111111111111111111111111111111", "positions_angstrom": [[9.157, 1.506, 11.841], [0.661, 9.747, 8.11], [6.392, 0.08, 5.845], [7.056, 6.276, 7.735], [1.418, 7.607, 12.621], [6.583, 4.423, 9.58], [3.548, 4.322, 8.357], [0.107, 5.298, 12.312], [1.014, 5.761, 5.487], [2.162, 8.826, 10.322], [0.55, 10.048, 18.793], [2.032, 4.522, 5.786], [3.744, 7.04, 11.53], [6.685, 9.454, 9.903], [0.21, 8.219, 5.992], [8.71, 2.31, 9.44], [8.786, 9.761, 6.835], [3.651, 5.5, 9.427], [6.623, 9.384, 8.26], [3.448, 2.837, 9.004], [7.683, 5.137, 8.666], [2.665, 8.265, 11.761], [4.848, 4.446, 7.388], [6.923, 8.059, 5.91], [3.56, 4.6, 5.134], [10.316, 5.934, 9.388], [3.522, 0.446, 14.757], [0.083, 6.417, 7.899], [1.632, 10.054, 9.412], [8.781, 2.547, 7.86], [7.752, 0.116, 10.159], [2.532, 4.708, 11.655], [0.085, 6.916, 12.009], [7.998, 2.533, 15.452], [0.452, 0.403, 5.732], [0.663, 0.497, 13.128], [10.4, 6.648, 6.289], [6.131, 1.59, 6.413], [0.597, 4.56, 9.82], [7.199, 8.218, 10.84], [1.228, 3.154, 5.337], [0.987, 4.288, 11.38], [7.602, 1.926, 6.972], [0.953, 1.858, 6.298], [9.242, 7.621, 12.439], [5.069, 4.354, 5.781], [8.742, 5.793, 9.68], [5.681, 10.218, 11.831], [6.676, 2.396, 11.171], [2.431, 1.623, 6.908], [10.278, 2.245, 7.352], [0.286, 1.251, 11.778], [8.015, 1.578, 10.699], [3.51, 1.493, 8.1], [5.62, 2.829, 5.461], [5.017, 1.381, 7.566], [7.673, 8.077, 12.428], [6.488, 4.023, 11.143], [8.871, 6.285, 5.802], [3.781, 5.52, 11.02], [0.789, 0.55, 10.392], [7.275, 6.494, 6.144], [7.597, 4.61, 12.132], [7.319, 5.37, 13.579], [2.263, 4.556, 7.398], [8.531, 4.134, 7.728], [4.238, 4.711, 16.098], [10.399, 9.663, 6.665], [6.222, 5.468, 5.389], [3.064, 0.186, 8.909], [0.3, 7.072, 10.405], [7.186, 9.444, 6.724], [5.982, 0.976, 14.012], [4.14, 9.842, 25.806], [8.802, 0.249, 20.343], [0.254, 9.949, 20.719], [9.377, 2.196, 23.805], [7.637, 7.402, 25.761], [7.642, 9.845, 25.809], [5.888, 3.443, 25.389], [4.326, 1.136, 18.106], [7.639, 0.785, 24.284], [10.8, 0.511, 16.148], [7.544, 6.32, 22.148], [4.138, 2.15, 25.756], [2.592, 7.29, 21.649], [4.143, 6.03, 24.283], [9.39, -0.334, 23.995], [8.619, 5.409, 14.49], [4.137, 4.593, 25.814], [6.532, 6.249, 19.589], [2.383, 2.189, 23.804], [0.643, 4.589, 25.818], [9.385, 7.443, 23.803], [5.892, -0.333, 23.992], [1.759, 3.89, 19.536], [0.392, 1.054, 22.006], [2.748, 1.156, 19.72], [4.11, 9.85, 20.714], [2.646, 0.132, 17.188], [4.488, 9.618, 18.622], [5.892, 8.695, 25.381], [5.886, 2.193, 23.801], [9.91, 4.112, 18.99], [7.638, 4.594, 25.818], [9.216, 2.165, 21.479], [7.577, 1.175, 22.227], [0.633, 2.147, 25.759], [9.387, 3.444, 25.393], [5.747, 7.309, 21.642], [5.891, 4.914, 23.999], [4.108, 0.988, 22.094], [7.64, 6.033, 24.289], [4.502, 3.413, 20.725], [9.668, 4.121, 21.124], [2.393, 8.692, 25.381], [0.644, 6.027, 24.286], [5.864, 2.044, 21.697], [10.249, 2.137, 19.551], [2.399, 7.439, 23.797], [7.632, 2.151, 25.761], [4.147, 7.4, 25.754], [9.391, 4.917, 24.006], [6.073, 4.19, 19.274], [4.139, 0.781, 24.281], [1.009, 1.313, 17.934], [0.877, 6.137, 22.231], [7.61, 9.345, 13.404], [2.147, 9.231, 21.012], [0.648, 7.398, 25.753], [6.396, 9.078, 20.72], [2.391, 4.911, 23.996], [9.39, 8.696, 25.386], [4.177, 6.063, 22.128], [4.3, 8.667, 22.287], [0.641, 9.838, 25.812], [9.492, 6.316, 21.593], [4.319, 7.64, 18.07], [9.396, 6.131, 19.579], [2.388, -0.337, 23.992], [0.639, 0.779, 24.286], [2.389, 3.443, 25.389], [4.198, 7.679, 20.102], [5.892, 7.442, 23.797], [2.838, 2.522, 17.461], [0.602, 7.413, 18.537], [10.132, 3.938, 15.324], [10.528, 3.019, 17.206], [2.57, 2.739, 21.071], [10.06, 8.183, 21.03], [5.974, 2.647, 15.55], [6.828, 6.873, 13.129], [7.337, 10.068, 19.221], [3.62, 4.78, 14.22], [5.03, 4.636, 11.554], [4.132, 0.822, 12.854], [4.362, 5.43, 18.526], [9.474, 0.93, 14.705], [7.135, 3.228, 20.698], [8.108, 10.157, 16.047], [2.507, 9.401, 15.585], [6.191, 7.76, 17.26], [5.521, 0.958, 19.937], [6.39, 9.618, 15.207], [2.353, 7.583, 17.358], [1.721, 4.482, 14.972], [4.196, 8.483, 15.942], [4.087, 2.876, 13.92], [0.912, 2.756, 11.776], [3.267, 9.352, 12.755], [6.078, 4.608, 14.285], [7.938, 4.276, 18.335], [2.691, 4.578, 17.623], [0.308, 5.547, 17.662], [5.182, 9.914, 10.458], [7.795, 6.671, 18.025], [1.81, 6.618, 19.842], [8.492, 8.457, 18.727], [5.641, 0.662, 16.601], [5.508, 2.861, 17.909]]}, "run_times": ["melt and quench of 2 cells with the learned potential PET-MAD, 64 runs (180 atoms): 2,282 to 5,614 s each on 4 vCPUs (AMD EPYC, Intel Xeon).", "r²SCAN relaxation, 125 runs (180 atoms): 620 to 2,383 s each on 16 vCPUs (AMD EPYC, Intel Xeon).", "HSE06 single point, 4 runs (180 atoms): 995 to 1,113 s each on 16 vCPUs (AMD EPYC)."]}